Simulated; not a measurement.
{"formula": "Sr2Pb2Cu2RuO8Cl", "space_group": "P4/mmm", "property": "Mössbauer parameters", "of": {"nucleus": "99Ru"}, "method": {"name": "r²SCAN", "program": "dft", "known_error": "In our tests its isomer shifts missed 11 measured ones by 0.06 mm/s on average, of a range of 1.9."}, "notes": ["The parameters are for atoms at rest. Velocities are for the γ ray of 89.4 keV. They are calculated without the U, on the structure and in the magnetic order that r²SCAN+U gave. The coupling is eQVzz, for the excited level's tabulated quadrupole moment Q of +231 mb (Stone, IAEA, INDC(NDS)-0833, 2021).", "The hyperfine field rests on the calculated magnetic order, leaves out its orbital and dipolar parts, which can be as large, and isn't given as a value. In our tests on two oxides, with parallel spins, it was 0.9 and 2.9 times the measured one.", "The isomer shift is against Ru metal, from the density at the nucleus by a straight line that is fitted to the measured shifts of 11 sites. Four of those are complex ions, which we calculated in salts of our own choice. We haven't compared this nucleus's calculated couplings with measured ones.", "Spin–orbit coupling is left out, which can move the gradients at and beside Pb. In our tests it moved some heavy elements' by next to nothing, and Bi's in Bi₂Se₃ by over half.", "The gradients are those of the magnetic state, whose order, uneven filling of the orbitals or slight distortion can give a site a gradient or an asymmetry that the structure's symmetry forbids.", "The gradient at Ru depends on how its open d shell is filled, which spin–orbit coupling, left out here, can change. In our tests on four salts of Fe with nearly degenerate d orbitals, the splittings were mostly 1.6 to 3 times too large.", "The remaining notes are on the crystal's structure and ground state.", "The magnetic orders were compared without spin–orbit coupling, which is strong on Ru, and can change which is lowest.", "r²SCAN+U can choose the wrong magnetic order, or give one to a crystal that really has none.", "Where Cu is beyond divalent, the gap and the moments can be false: r²SCAN with a U gave both to LaCuO₃, whose films are paramagnetic metals (Wang et al., arXiv:2504.07369, 2025)."], "caution": "Some of these results are doubtful; see the notes after them.", "values": {"sites": {"Ru": {"isomer_shift_mm_per_s": 0.0, "quadrupole_coupling_mm_per_s": -1.19, "Vzz_1e21_V_per_m2": -15.3, "asymmetry": 0, "Vzz_axis": "along c (towards a neighbouring O)", "contact_hyperfine_field_T": null}}}, "structure": {"cell": {"a": 3.877, "c": 15.343}, "sites": [["Sr", "2g", 0, 0, 0.1449], ["Pb", "2g", 0, 0, 0.3751], ["Cu", "2h", 0.5, 0.5, 0.269], ["Ru", "1c", 0.5, 0.5, 0], ["O", "2f", 0, 0.5, 0], ["O", "2h", 0.5, 0.5, 0.1255], ["O", "4i", 0, 0.5, 0.2788], ["Cl", "1d", 0.5, 0.5, 0.5]], "relaxed_in": "r²SCAN+U (U = 3 eV on Cu)", "starting_structure": "a calculated one from the Materials Project"}, "ground_state": {"method": "r²SCAN+U", "program": "dft", "energy_above_hull_meV_per_atom": 20, "magnetic_order": "antiferromagnetic"}, "notes_on_the_results": {"notes": ["At Ru the calculation gives a contact hyperfine field of size 43.6 T.", "By Löwdin's projections, Ru's d orbitals hold 5.99 electrons, and dxy + dx²−y² − (dxz + dyz)/2 − dz² is −0.14, with z along the axis of Vzz. These counts move charge from anions to cations, so they compare only between sites with like neighbours, and to about 0.03 electron. A positive imbalance makes Vzz more positive, but uneven p orbitals, which aren't counted, often outweigh it.", "By the DFT code in r²SCAN the crystal is a metal, with moments of up to 1.42 μB, so these values are of another state than the DFT code's in r²SCAN+U.", "The remaining notes are on the crystal's structure and ground state.", "The crystal's relaxation began in space group Amm2 with 16 atoms in the primitive cell, and ended within 0.03 Å of the higher symmetry of space group P4/mmm.", "The electrons with a U may settle in several states, and this is the lowest that a search found in this cell.", "The ground state's band edges weren't searched for again with spin–orbit coupling, so its gap with that may be too wide.", "The crystal has moments on Ru, which has no U, and in our tests on such compounds the gap in r²SCAN+U was typically a third of HSE06's."]}, "run_times": {"this_property": ["r²SCAN single point (32 atoms, 25 k-points, spin-polarised): 4.4 min on 4 vCPUs (Intel Xeon).", "r²SCAN single point, 3 runs (32 atoms, spin-polarised): from 1.8 min (96 k-points) to 11 min (200 k-points) on 16 vCPUs, summing to 22 min.", "r²SCAN single point with electric field gradients, 2 runs (32 atoms, spin-polarised): 3.3 min (240 k-points) and 4.3 min (120 k-points) on 16 vCPUs.", "Together these used 8.1 vCPU-hours."]}}